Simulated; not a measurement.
{"molecule": "IrCp(CO)(N2)", "what": "The cross section and rate for the ionisation of carbonyl(cyclopentadienyl)(dinitrogen)iridium by electrons, with its polarisability, in the gas", "formula": "C6H5IrN2O", "ligands": {"Cp": "cyclopentadienyl", "CO": "carbonyl", "N2": "dinitrogen"}, "about": "Each species is calculated as one molecule in vacuum, in its lowest form found. Molecules are chosen to fill series, and some have never been made.", "series": ["The ions of MCp(CO)(N2), in the gas", "The ions of IrCp(CO)L (L neutral), in the gas"], "method": {"structure": "The lowest form found of the neutral, a singlet, from starts that the learned potential OrbMol-v2 proposed. It was relaxed in ωB97X-D3(BJ), in PySCF.", "cross_section": "The binary-encounter-Bethe (BEB) model of Kim and Rudd (Phys. Rev. A 50, 3954), a formula with no fitted constant, on the binding and kinetic energies of Hartree–Fock orbitals from PySCF 2.15.1. Those are in def2-TZVP. The level with the largest share (97%) of the orbital that ωB97X-D3(BJ)'s ion lacks is moved to ωB97M-V's vertical ionisation energy, as is any that lies above that, and the others keep Hartree–Fock's energies, which are often too deep. The rates depend strongly on those levels, so they're rougher than the peak. It's the total over all the ions that a collision gives, but leaves out excitation followed by autoionisation. Orbitals of like energies are listed together. Atoms beyond Ne have that basis uncontracted, and SBKJC core potentials, after Huo and Kim (Chem. Phys. Lett. 319, 576). Ionisation from those cores is left out.", "on_G₀W₀'s_levels": "The same sum, on ωB97X-D3(BJ)'s orbitals in that basis, with their binding energies from PySCF's G₀W₀ (density-fitted, by analytic continuation), and with no level moved. Each estimates a band of the photoelectron spectrum, without spin–orbit coupling, though beyond about 20 eV a real band often breaks up into satellites. Levels that DFT puts deeper than 40 eV only keep DFT's energies, and are marked so. A level's make-up is Löwdin's, in the free atoms' orbitals.", "dipole_and_polarisability": "ωB97M-V without its VV10 term, in PySCF, with all electrons in x2c-TZVPPall and diffuse functions. The polarisability is the electronic part alone, from the dipole in small static fields."}, "checks_against_measurements": ["On 1 measured peak cross section of a transition metal's compound, BEB on Hartree–Fock's levels is off by 0.30 Å² (2.0%), but that is too few to judge. BEB on G₀W₀'s levels is off by 9.7%.", "The rates, and the cross sections away from the peak, aren't checked.", "On 23 measured first photoelectron bands of transition metals' compounds (mostly closed shells), G₀W₀ is off by a mean of 0.25 eV (2.6%) and at most 0.7 eV, which passes the limit of 5% that was set beforehand. Their deeper levels aren't checked.", "On 16 measured polarisabilities (of hydrides, halides, three metallocenes and OsO4), ωB97M-V is off by a mean of 0.31 Å³ (3.6%), which passes the limit of 6% that was set beforehand, as do its trends. It had no case like this one, so this counts as unchecked."], "vertical_ionisation_energy_eV": {"ωB97M-V": 7.18, "PBE0-D3(BJ)": 7.23, "r²SCAN-D4": 7.25, "B2GP-PLYP-D3(BJ)": 7.3}, "Hartree–Fock_orbitals_[binding_eV,kinetic_eV,electrons]": [[7.2, 39.8, 2, "moved to the ionisation energy"], [9.6, 49.8, 2], [10.4, 55.5, 2], [10.5, 35.1, 2], [11.1, 55.3, 2], [11.6, 43.1, 2], [14.9, 34.1, 4], [14.9, 36.6, 2], [15.6, 34.1, 2], [16.0, 34.6, 2], [16.4, 51.6, 2], [16.8, 51.2, 2], [17.7, 44.4, 4], [18.1, 52.0, 2], [18.5, 55.3, 2], [20.0, 27.4, 2], [20.8, 36.3, 4], [21.4, 63.2, 2], [23.6, 58.7, 2], [26.9, 41.3, 4], [32.6, 37.9, 2], [40.2, 73.0, 4], [66.4, 59.9, 6], [113.8, 45.6, 2], [306.9, 436.0, 12], [427.4, 602.1, 4], [560.9, 794.4, 2]], "BEB_cross_section_Å²": {"8 eV": 0.204, "10 eV": 0.76, "12 eV": 1.82, "15 eV": 3.7, "20 eV": 7.51, "30 eV": 14.0, "50 eV": 19.8, "70 eV": 21.3, "100 eV": 21.1, "200 eV": 17.2, "500 eV": 10.4, "1000 eV": 6.35}, "its_peak": {"eV": 80, "Å²": 21.4}, "BEB_rate_coefficient_for_Maxwellian_electrons_m³_per_s": {"kT = 2 eV": {"value": 1e-15, "with_the_methods'_highest_and_lowest_ionisation_energies": [9.9e-16, 1e-15]}, "kT = 3 eV": {"value": 6e-15, "with_the_methods'_highest_and_lowest_ionisation_energies": [5.8e-15, 6e-15]}, "kT = 5 eV": {"value": 3.1e-14, "with_the_methods'_highest_and_lowest_ionisation_energies": [3.1e-14, 3.1e-14]}, "kT = 10 eV": {"value": 1.5e-13, "with_the_methods'_highest_and_lowest_ionisation_energies": [1.5e-13, 1.5e-13]}}, "on_G₀W₀'s_levels": {"G₀W₀_levels_[binding_eV,kinetic_eV,electrons,make-up]": [[7.1, 44.3, 2, "50% C 2p, 31% Ir 5d"], [8.1, 50.0, 2, "77% Ir 5d"], [8.9, 55.3, 2, "82% Ir 5d"], [9.6, 54.6, 2, "68% Ir 5d"], [10.2, 38.0, 2, "71% C 2p"], [10.7, 42.7, 2, "54% C 2p, 38% Ir 5d"], [13.7, 36.9, 6, "75% C 2p"], [14.1, 34.6, 2, "71% C 2p"], [14.6, 36.4, 2, "63% C 2p, 24% H 1s"], [14.9, 51.2, 4, "56% O 2p, 31% C 2p"], [15.6, 55.8, 2, "50% N 2p, 30% N 2s"], [15.8, 53.8, 2, "34% O 2p, 23% C 2p"], [16.2, 46.3, 4, "83% N 2p"], [18.1, 29.8, 2, "50% C 2p, 26% H 1s"], [18.4, 42.7, 2, "38% C 2p, 26% C 2s"], [18.5, 36.7, 2, "48% C 2p, 25% C 2s"], [18.5, 52.7, 2, "28% C 2s, 23% C 2p"], [20.2, 58.2, 2, "41% N 2p, 38% N 2s"], [23.1, 42.2, 4, "55% C 2s, 29% C 2p"], [27.6, 38.4, 2, "61% C 2s, 25% C 2p"], [33.6, 78.0, 2, "57% O 2s"], [34.2, 70.3, 2, "68% N 2s, 28% N 2p"], [59.4, 60.6, 4, "98% Ir 5p", "DFT's"], [60.2, 60.1, 2, "97% Ir 5p", "DFT's"], [102.8, 46.7, 2, "96% Ir 5s", "DFT's"], [280.9, 435.5, 12, "99% C 1s", "DFT's"], [395.3, 601.3, 4, "100% N 1s", "DFT's"], [524.3, 793.7, 2, "100% O 1s", "DFT's"]], "BEB_cross_section_Å²": {"8 eV": 0.223, "10 eV": 1.19, "12 eV": 2.71, "15 eV": 5.11, "20 eV": 10.1, "30 eV": 17.6, "50 eV": 23.8, "70 eV": 25.2, "100 eV": 24.7, "200 eV": 19.9, "500 eV": 11.8, "1000 eV": 7.23}, "its_peak": {"eV": 76, "Å²": 25.2}, "BEB_rate_coefficient_for_Maxwellian_electrons_m³_per_s": {"kT = 2 eV": 1.5e-15, "kT = 3 eV": 8.3e-15, "kT = 5 eV": 4.2e-14, "kT = 10 eV": 1.9e-13}, "agreement": "Its first level, at 7.07 eV, is 2% below ωB97M-V's vertical ionisation energy without its spin–orbit shift. Its peak is 18% above that on Hartree–Fock's levels, and its rate at kT = 3 eV is 39% above theirs."}, "in_ωB97M-V": {"dipole_moment_D": 3.07, "mean_polarisability_Å³": 17.9}, "atoms_in_ωB97X-D3(BJ)_Å": "Ir 0.000 0.000 0.000; C 1.295 -1.631 0.603; C 1.437 -0.639 1.643; C 0.162 -0.476 2.232; C -0.750 -1.425 1.627; C -0.042 -2.176 0.661; H 2.103 -2.008 -0.024; H 2.344 -0.094 1.896; H -0.092 0.226 3.025; H -1.799 -1.549 1.891; H -0.436 -2.984 0.048; C 0.653 0.436 -1.673; O 1.074 0.693 -2.714; N -1.348 1.398 -0.154; N -2.122 2.178 -0.211", "run_times": ["ωB97X-D3(BJ) relaxations of a neutral species, with its vibrations, and its single points in four functionals and with spin–orbit coupling, and its ions at that structure, its Hartree–Fock orbitals and its dipole in small fields, in PySCF (15 atoms): 1,027 s on 16 vCPUs (AMD EPYC).", "ωB97X-D3(BJ) single points of a neutral and its cation, with the neutral's Hartree–Fock orbitals and G0W0 levels, in PySCF (15 atoms): 141 s on 16 vCPUs (AMD EPYC)."]}